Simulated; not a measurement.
{"formula": "HfIrGa2", "space_group": "Cmcm", "property": "relaxed structure and formation energy", "method": {"name": "r²SCAN", "program": "dft", "known_error": "On alloys and other crystals with few anions or none in our tests, it missed measured formation enthalpies by 0.05 eV per atom and volumes by 1.5% on average. Its competing phases and elements may have used any of our builds. Put on one zero, their energies agreed within 0.13 meV per atom in nine of ten, but about one magnetic run in fifty ended in another state."}, "notes": ["A learned potential took the relaxation's first steps, and DFT finished it. No distortion of lower symmetry was looked for, except any that an order of spins or orbitals brings, so the crystal may be unstable against one.", "The values with spin–orbit coupling rest on a further run, with no atom moved. All the others leave it out.", "The hull is built from a list of measured and predicted phases of these elements, in the same method. Most of those were relaxed by a learned potential and then loosely by DFT, which in a few left the potential's cell as it was.", "In our tests the cohesive energies of 22 transition metals missed by 0.4 eV per atom on average, and a compound carries its elements' errors in proportion.", "The states at the Fermi level are averaged over about 0.1 eV.", "The formation energy is relative to hcp Hf, fcc Ir and α-Ga."], "structure": {"cell": {"a": 4.208, "b": 9.636, "c": 6.463}, "sites": [["Hf", "4c", 0, 0.0851, 0.25], ["Ir", "4c", 0, 0.7976, 0.25], ["Ga", "8f", 0, 0.3708, 0.0485]], "relaxed_in": "r²SCAN", "before_relaxation": {"source": "a calculated one from the Alexandria database", "space_group": "Cmcm", "cell": {"a": 4.252, "b": 9.7, "c": 6.495}, "sites": [["Hf", "4c", 0, 0.0852, 0.25], ["Ir", "4c", 0, 0.8, 0.25], ["Ga", "8f", 0, 0.3708, 0.0473]]}}, "values": {"formation_energy_eV_per_atom": -0.703, "energy_above_hull_meV_per_atom": 49, "cohesive_energy_eV_per_atom": 5.49, "band_gap_eV": 0.0, "states_at_fermi_level_per_eV_per_atom": 0.34, "unenhanced_sommerfeld_coefficient_mJ_per_K2_per_mol_of_atoms": 0.81, "density_g_per_cm3": 12.93, "volume_Å3_per_atom": 16.38, "magnetic_order": "none", "formation_energy_with_spin_orbit_eV_per_atom": -0.698, "band_gap_with_spin_orbit_eV": 0.0, "states_at_fermi_level_with_spin_orbit_per_eV_per_atom": 0.34, "dimensions_of_bonding": 3, "is_polar": false, "nearest_neighbours_Å": {"Ir–Ga": 2.52, "Hf–Ir": 2.77}, "neighbours": {"Hf": "5 Ir (1 at 2.77, 2 at 2.94 and 2 at 3.42 Å), 10 Ga (4 at 2.89, 2 at 3.05 and 4 at 3.22 Å) and 2 Hf at 3.62 Å", "Ir": "6 Ga (2 at 2.52 and 4 at 2.57 Å) and 5 Hf (1 at 2.77, 2 at 2.94 and 2 at 3.42 Å)", "Ga": "3 Ir (1 at 2.52 and 2 at 2.57 Å), 2 Ga at 2.57 and 2.60 Å and 5 Hf (2 at 2.89, 1 at 3.05 and 2 at 3.22 Å) [2 more Ga at 3.20 Å]"}, "shortest_distances_of_other_pairs_Å": {"Ir–Ir": 3.96}, "lowest_mixture_of_other_formulas": [{"formula": "Hf3Ir2Ga4", "space_group": "P-6", "share_of_atoms": 0.692, "formation_energy_eV_per_atom": -0.798, "structure_is_from": "our own calculations"}, {"formula": "Ir4Ga9", "space_group": "I4_1/acd", "share_of_atoms": 0.25, "formation_energy_eV_per_atom": -0.486, "structure_is_by_analogy": true}, {"formula": "HfIrGa", "space_group": "P-62m", "share_of_atoms": 0.058, "formation_energy_eV_per_atom": -0.924, "structure_is_by_analogy": true}], "energy_above_that_mixture_meV_per_atom": 25}, "notes_on_the_results": {"notes": ["The crystal lies 49 meV per atom above another structure of this formula, one built by analogy with a form of HfRhGa₂, in space group I4mm. That structure has a formation energy of −0.752 eV per atom and 16.4 Å³ per atom, and is listed with 40 atoms in its primitive cell. On its own mesh of k-points, that structure's gap is zero in r²SCAN.", "The relaxed crystal is itself among the listed phases, one from Alexandria.", "No lower state came from starting with parallel spins."]}, "run_times": {"relaxation_and_ground_state": ["The learned potential PET-MAD, first guess at the structure, which DFT may not use (8 atoms): 12 s on 4 vCPUs (Intel Xeon).", "r²SCAN single point, 5 runs (8 atoms): from 8 s (240 k-points, light settings) to 20 s (750 k-points) on 4 vCPUs (AMD EPYC), summing to 66 s.", "r²SCAN relaxation, 2 runs (8 atoms, 6 steps): 12 s (288 k-points) and 19 s (750 k-points) on 16 vCPUs (AMD EPYC).", "r²SCAN single point with band energies (8 atoms, 320 k-points, bands at 286 k-points): 16 s on 16 vCPUs (AMD EPYC).", "r²SCAN single point with density of states (8 atoms, 162 k-points, 1,296-point k-mesh for the density of states): 20 s on 4 vCPUs (AMD EPYC).", "r²SCAN+SOC single point with density of states (8 atoms, 162 k-points, 1,296-point k-mesh for the density of states): 25 s on 16 vCPUs (AMD EPYC).", "Together these used 26 vCPU-minutes."]}}